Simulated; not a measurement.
{"formula": "WNi3Pd2", "space_group": "Cmmm", "property": "plasma frequency and Fermi velocity", "method": {"name": "r²SCAN", "program": "The DFT code and BoltzTraP2 26.3.1", "known_error": "In our tests on 28 metals, its plasma frequencies missed the measured ones by 13% in the median and were mostly too high, most of all in the magnets Fe and FeSn, at 1.7 and 2.6 times the measured."}, "notes": ["BoltzTraP2 interpolated the bands from 1089 irreducible k-points. The sums over the Fermi surface are at 300 K, without spin–orbit coupling. The plasma frequency is Drude's, unscreened. All electrons are taken to have one mean free path λ, which isn't calculated. Correlations that make electrons heavier are left out."], "structure": {"cell": {"a": 3.791, "b": 11.234, "c": 3.6}, "sites": [["W", "2a", 0, 0, 0], ["Ni", "2c", 0.5, 0, 0.5], ["Ni", "4j", 0, 0.1586, 0.5], ["Pd", "4i", 0, 0.3382, 0]], "relaxed_in": "r²SCAN", "starting_structure": "a calculated one from the Alexandria database"}, "values": {"plasma_frequency_eV": 3.1, "rms_fermi_velocity_1e5_m_per_s": 2.95, "resistivity_times_mean_free_path_1e-16_ohm_m2": 18.2, "lowest_plasma_frequency_eV": 2.77, "highest_plasma_frequency_eV": 3.27, "resistivity_times_mean_free_path_along_best_axis_1e-16_ohm_m2": 16.0, "resistivity_times_mean_free_path_along_worst_axis_1e-16_ohm_m2": 21.6}, "ground_state": {"method": "r²SCAN", "program": "dft", "energy_above_hull_meV_per_atom": 87, "magnetic_order": "none"}, "notes_on_the_results": {"notes": ["The plasma frequency is 3.27 eV along c, 3.22 along a and 2.77 along b, with a root mean square of 3.10. On their own k-mesh, these sums have 0.54 states per eV and atom at the Fermi level.", "The resistivity times λ is 16.0 × 10⁻¹⁶ Ω m² along c, 17.8 along a and 21.6 along b, with a harmonic mean of 18.2."]}, "run_times": {"this_property": ["r²SCAN single point with band energies, 3 runs (6 atoms, 576 k-points): from 20 s (bands at 170 k-points) to 25 s (bands at 320 k-points) on 4 vCPUs (AMD EPYC), summing to 70 s.", "r²SCAN single point with band energies, 2 runs (6 atoms, 576 k-points): 8 s (bands at 430 k-points) and 13 s (bands at 1,089 k-points) on 16 vCPUs (AMD EPYC).", "BoltzTraP2, band interpolation and Boltzmann transport, 3 runs (6 atoms, 6 bands): from 6 s (170 irreducible k-points) to 13 s (1,089 irreducible k-points) on 4 vCPUs (AMD EPYC), summing to 25 s.", "Together these used 12 vCPU-minutes."]}}